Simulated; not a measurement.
{"formula": "VSi2O6", "space_group": "C2/c", "property": "electronic permittivity and Born charges", "method": {"name": "HSE06 perturbation theory, with the ions held, on the structure from r²SCAN+U (U = 1 eV on V), in its magnetic order", "program": "dft", "known_error": "In our tests of HSE06 on 15 magnetic insulators, beside four in which it gave no value or didn't finish, the electronic permittivity was typically 6% from the measured one, and no crystal's mean error was much over 10%, except in two compounds of Eu, whose values were 20 and 51% too high."}, "notes": ["The indices and the reflectance, at normal incidence, hold well below the gap and above the vibrations, and the polarisability is by Clausius and Mossotti's relation. A single permittivity is a mean over directions, and the single index and the reflectance follow from the mean electronic permittivity. The principal indices are listed lowest first, and the birefringence is their spread.", "Tensors have x along a and y in the plane of a and b, and a Born tensor is that of the atom at its site's listed position, with a row for each direction of the field. An element's sites are numbered in the structure's order.", "The remaining notes are on the crystal's structure and ground state.", "r²SCAN+U can choose the wrong magnetic order, or give one to a crystal that really has none.", "A U can give moments to a compound with one d electron that really has none, as it does the metal SrVO₃, and VO₂, whose ions really pair."], "caution": "Some of these results are doubtful; see the notes after them.", "structure": {"cell": {"a": 9.466, "b": 8.678, "c": 5.3, "beta": 110}, "sites": [["V", "4e", 0, 0.1018, 0.25], ["Si", "8f", 0.1999, 0.415, 0.2479], ["O", "8f", 0.1149, 0.0703, 0.6359], ["O", "8f", 0.1366, 0.2407, 0.2214], ["O", "8f", 0.1406, 0.4929, 0.9556]], "relaxed_in": "r²SCAN+U (U = 1 eV on V)", "starting_structure": "a calculated one from the Alexandria database"}, "values": {"electronic_permittivity": 3.53, "refractive_index": 1.88, "principal_refractive_indices": [1.824, 1.874, 1.934], "birefringence": 0.11, "reflectance_below_the_gap": 0.093, "electronic_polarisability_Å3_per_formula_unit": 11.2, "electronic_permittivity_tensor": [[3.74, 0, -0.02], [0, 3.51, 0], [-0.02, 0, 3.33]], "born_charges_e": [{"site": "V", "mean": 5.28, "tensor": [[6.48, 0, -0.9], [0, 4.89, 0], [-0.78, 0, 4.46]]}, {"site": "Si", "mean": 3.85, "tensor": [[3.9, 1.58, 0.21], [0.66, 4.02, 0.21], [0.33, 0.09, 3.64]]}, {"site": "O1", "mean": -2.18, "tensor": [[-2.41, -0.58, -0.15], [-0.68, -1.64, 0.5], [-0.22, 0.46, -2.49]]}, {"site": "O2", "mean": -2.44, "tensor": [[-3.15, -2.35, 0.06], [-1.54, -3.13, -0.01], [0.1, 0, -1.04]]}, {"site": "O3", "mean": -1.87, "tensor": [[-1.58, -0.3, 0.33], [-0.27, -1.69, 0.84], [0.18, 0.74, -2.34]]}]}, "ground_state": {"method": "r²SCAN+U", "program": "dft", "energy_above_hull_meV_per_atom": 64, "magnetic_order": "ferromagnetic", "kind_of_order_is_decided_in_this_method": false}, "notes_on_the_results": {"notes": ["Where the gap without exact exchange is narrow or closed, as it is here, HSE06's electronic permittivity can be far off.", "The structure's stability wasn't tested in HSE06. In r²SCAN+U a vibration at Γ is imaginary, at 230i cm⁻¹.", "The remaining notes are on the crystal's structure and ground state.", "The magnetic order is undecided, since the lowest states are too close to rank with confidence.", "The gap depends on the order: in r²SCAN+U and on the same k-points, another state, with opposed spins and no net moment, has a gap that is 0.06 eV wider."]}, "run_times": {"this_property": ["HSE06 single point (18 atoms, 36 k-points, spin-polarised): 2.5 min on 16 vCPUs (AMD EPYC).", "HSE06 DFPT permittivity and Born charges with their ground state (18 atoms, 36 k-points, spin-polarised): 14 min on 32 vCPUs (AMD EPYC).", "Together these used 7.9 vCPU-hours."]}}